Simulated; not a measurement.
{"formula": "Ca3BN3", "space_group": "P6_3/m", "property": "Bader charges", "method": {"name": "r²SCAN, with Bader's analysis of the density", "program": "our DFT code", "known_error": "In our tests on over 100 crystals, our DFT code's and VASP's mean charges of an element differed by 0.01 e in the median, and by about 0.3 e at most, in perchlorates, where our DFT code's match a calculation with all the electrons."}, "notes": ["A Bader charge is not an oxidation state: in a salt it's usually smaller, and in an alloy it also counts how the atoms share the space.", "Our own script averages the atoms' charges, and gives any maximum of the density on a bond between two like atoms of a non-metal or metalloid to those atoms.", "The remaining notes are on the crystal's structure and ground state.", "The gap in r²SCAN is typically 20 to 30% too narrow, by our tests."], "caution": "The crystal's structure or ground state is in some doubt; see the notes after the results.", "structure": {"cell": {"a": 6.781, "c": 4.948}, "sites": [["Ca", "6h", 0.3658, 0.0769, 0.25], ["B", "2c", "1/3", "2/3", 0.25], ["N", "6h", 0.1216, 0.6915, 0.25]], "relaxed_in": "r²SCAN", "starting_structure": "a calculated one from the Alexandria database"}, "values": {"mean_charges_e": {"Ca": 1.43, "B": 2.08, "N": -2.12}, "mean_basin_volumes_Å3": {"Ca": 13.3, "B": 3.0, "N": 18.6}}, "ground_state": {"method": "r²SCAN", "program": "our DFT code", "energy_above_hull_meV_per_atom": 78, "magnetic_order": "none"}, "notes_on_the_results": {"notes": ["The remaining notes are on the crystal's structure and ground state.", "The crystal lies 78 meV per atom above another structure of this formula, a measured one (COD 1511018) in space group P4/mmm."]}, "run_times": {"this_property": ["Our DFT code, r²SCAN single point with Bader charges (14 atoms, 288 k-points): 13 s on 4 vCPUs (AMD EPYC)."]}}